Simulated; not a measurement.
{"formula": "MnB4", "space_group": "Pnnm", "property": "plasma frequency and Fermi velocity", "method": {"name": "r²SCAN", "program": "The DFT code and BoltzTraP2 26.3.1", "known_error": "In our tests on 28 metals, its plasma frequencies missed the measured ones by 13% in the median and were mostly too high, most of all in the magnets Fe and FeSn, at 1.7 and 2.6 times the measured."}, "notes": ["BoltzTraP2 interpolated the bands from 732 irreducible k-points. The sums over the Fermi surface are at 300 K, without spin–orbit coupling. The plasma frequency is Drude's, unscreened. All electrons are taken to have one mean free path λ, which isn't calculated. Correlations that make electrons heavier are left out.", "These are the figures of the magnetic order that is given, and can change much with that order.", "The remaining notes are on the crystal's structure and ground state.", "r²SCAN can give a metal moments that are too large, or that the real one lacks, and can choose the wrong order."], "values": {"plasma_frequency_eV": 2.52, "rms_fermi_velocity_1e5_m_per_s": 5.66, "resistivity_times_mean_free_path_1e-16_ohm_m2": 46.2, "lowest_plasma_frequency_eV": 1.52, "highest_plasma_frequency_eV": 3.06, "resistivity_times_mean_free_path_along_best_axis_1e-16_ohm_m2": 32.2, "resistivity_times_mean_free_path_along_worst_axis_1e-16_ohm_m2": 89.2}, "structure": {"cell": {"a": 4.594, "b": 5.336, "c": 2.938}, "sites": [["Mn", "2a", 0, 0, 0], ["B", "4g", 0.1666, 0.3691, 0], ["B", "4g", 0.2345, 0.6835, 0]], "relaxed_in": "r²SCAN", "starting_structure": "a calculated one from the Materials Project"}, "ground_state": {"method": "r²SCAN", "program": "dft", "energy_above_hull_meV_per_atom": 0, "magnetic_order": "antiferromagnetic"}, "notes_on_the_results": {"notes": ["The plasma frequency is 3.06 eV along b, 2.71 along a and 1.52 along c, with a root mean square of 2.52.", "The resistivity times λ is 32.2 × 10⁻¹⁶ Ω m² along b, 44.1 along a and 89.2 along c, with a harmonic mean of 46.2.", "The remaining notes are on the crystal's structure and ground state.", "The crystal's relaxation began in space group P2_1/c with 20 atoms in the primitive cell, and ended within 0.03 Å of the higher symmetry of space group Pnnm."]}, "run_times": {"this_property": ["r²SCAN single point with band energies, 3 runs (10 atoms, 1,232 k-points, spin-polarised): from 29 s (bands at 732 k-points) to 48 s (bands at 320 k-points) on 16 vCPUs, summing to 1.8 min.", "BoltzTraP2, band interpolation and Boltzmann transport, 2 runs (10 atoms, 4 bands): 5 s (258 irreducible k-points) and 5 s (732 irreducible k-points) on 4 vCPUs (AMD EPYC).", "Together these used 30 vCPU-minutes."]}}